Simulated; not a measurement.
{"formula": "MgNb5O8", "space_group": "P4/m", "property": "relaxed structure and formation energy", "method": {"name": "r²SCAN", "program": "dft", "known_error": "On oxides and halides in our tests, it missed measured formation enthalpies by 0.07 eV per atom and volumes by 1% on average. Its competing phases and elements may have used any of our builds. Put on one zero, their energies agreed within 0.13 meV per atom in nine of ten, but about one magnetic run in fifty ended in another state."}, "notes": ["A learned potential took the relaxation's first steps, and DFT finished it. No distortion of lower symmetry was looked for, except any that an order of spins or orbitals brings, so the crystal may be unstable against one.", "The hull is built from a list of measured and predicted phases of these elements, in the same method. Most of those were relaxed by a learned potential and then loosely by DFT, which in a few left the potential's cell as it was.", "In our tests the cohesive energies of 22 transition metals missed by 0.4 eV per atom on average, and a compound carries its elements' errors in proportion.", "The states at the Fermi level are averaged over about 0.1 eV.", "A label such as Nb1 counts that element's sites, in the structure's order.", "The formation energy is relative to hcp Mg, bcc Nb and O₂ molecules.", "Our list of phases has no other structure of this formula, so none was compared."], "caution": "Some of these results are doubtful; see the notes after them.", "structure": {"cell": {"a": 6.502, "c": 4.092}, "sites": [["Mg", "1a", 0, 0, 0], ["Nb", "1c", 0.5, 0.5, 0], ["Nb", "4k", 0.2086, 0.3962, 0.5], ["O", "4j", 0.1989, 0.3761, 0], ["O", "4k", 0.0959, 0.7086, 0.5]], "relaxed_in": "r²SCAN", "before_relaxation": {"source": "a guess, made by putting other elements into another crystal's structure, and relaxing or resizing it with learned potentials", "space_group": "P4/m", "cell": {"a": 6.534, "c": 4.084}, "sites": [["Mg", "1a", 0, 0, 0], ["Nb", "1c", 0.5, 0.5, 0], ["Nb", "4k", 0.2083, 0.395, 0.5], ["O", "4j", 0.1994, 0.3817, 0], ["O", "4k", 0.096, 0.707, 0.5]]}}, "values": {"formation_energy_eV_per_atom": -2.381, "energy_above_hull_meV_per_atom": 235, "cohesive_energy_eV_per_atom": 6.42, "band_gap_eV": 0.0, "states_at_fermi_level_per_eV_per_atom": 0.13, "unenhanced_sommerfeld_coefficient_mJ_per_K2_per_mol_of_atoms": 0.31, "density_g_per_cm3": 5.92, "volume_Å3_per_atom": 12.35, "magnetic_order": "none", "dimensions_of_bonding": 3, "is_polar": false, "nearest_neighbours_Å": {"Nb–O": 2.02, "Mg–O": 2.77}, "neighbours": {"Mg": "12 O (4 at 2.77 and 8 at 2.86 Å) [MgO₁₂ cuboctahedron]", "Nb1": "4 O at 2.12 Å and 8 Nb at 2.87 Å", "Nb2": "5 O at 2.02 to 2.16 Å and 4 Nb (2 at 2.84 and 2 at 2.87 Å) [NbO₅ square pyramid]", "O1": "3 Nb (2 at 2.05 and 1 at 2.12 Å) and 1 Mg at 2.77 Å", "O2": "3 Nb (1 at 2.02, 1 at 2.09 and 1 at 2.16 Å) and 2 Mg at 2.86 Å"}, "shortest_distances_of_other_pairs_Å": {"Mg–Nb": 3.56}, "lowest_mixture_of_other_formulas": [{"formula": "MgNb2O4", "space_group": "Pnnm", "share_of_atoms": 0.5, "formation_energy_eV_per_atom": -2.751, "structure_is_from": "our own calculations"}, {"formula": "Nb2O3", "space_group": "R-3", "share_of_atoms": 0.357, "formation_energy_eV_per_atom": -2.586, "structure_is_by_analogy": true}, {"formula": "NbO", "space_group": "Pm-3m", "share_of_atoms": 0.143, "formation_energy_eV_per_atom": -2.218, "structure_is_from": "the Materials Project"}], "energy_above_that_mixture_meV_per_atom": 235}, "notes_on_the_results": {"notes": ["In a separate calculation of its elastic constants at 0 K, a strain lowered the structure's energy, so it came out mechanically unstable. These values are for it undistorted.", "Through its 12 O, Mg shares faces with 2 Mg and 8 Nb, and corners with 12 Nb. Through its 4 O, Nb1 shares corners with 4 Mg and 8 Nb (Nb–O–Nb 87°). Through its 5 O, Nb2 shares faces with 2 Mg, an edge with 1 Nb, and corners with 2 Mg and 8 Nb (Nb–O–Nb 86 to 176°).", "The relaxed crystal is itself among the listed phases, one built by analogy with a form of BaNb₅O₈.", "No lower state came from starting with parallel or opposed spins."]}, "run_times": {"relaxation_and_ground_state": ["The learned potential PET-MAD, first guess at the structure, which DFT may not use (14 atoms): 10 s on 4 vCPUs (Intel Xeon).", "r²SCAN single point, 5 runs (14 atoms): from 10 s (48 k-points, spin-polarised) to 14 s (128 k-points, spin-polarised, light settings) on 4 vCPUs (AMD EPYC), summing to 62 s.", "r²SCAN single point, 6 runs (spin-polarised, light settings): from 8 s (28 atoms, 64 k-points) to 13 s (14 atoms, 128 k-points) on 16 vCPUs (AMD EPYC), summing to 61 s.", "r²SCAN relaxation, 2 runs (14 atoms): 10 s (504 k-points, 3 steps) and 13 s (216 k-points, 7 steps) on 16 vCPUs (AMD EPYC).", "r²SCAN single point with band energies (14 atoms, 250 k-points, bands at 176 k-points): 12 s on 16 vCPUs (AMD EPYC).", "Together these used 30 vCPU-minutes."]}}